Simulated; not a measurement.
{"fragment": "HCN", "formula": "CHN", "face": "CoSi₂(111)", "about": "Part of a network of reactions for the thermal atomic layer deposition of CoSi2 on itself. The slab was cut from the crystal at rev-vdW-DF2's lattice (a = 5.349 Å), and is 10.7 Å thick, with its lowest 50% of atoms held and Si outermost. In rev-vdW-DF2 it had the lowest surface energy of 18 endings of 9 low-index faces that aren't polar, each in its smallest cell, at chemical potentials midway between those of the film's equilibria with its two neighbouring solids. In rev-vdW-DF2's tests of this slab with Cl, CO and an adatom, a finer k-mesh than the energies' moved an energy of adsorption by up to 0.02 eV (1.6%), a wider cell (where the site was the same) by 0.01 eV (1.2%), and more held layers by 0.09 eV (7.5%), where the percentages are of those energies' mean size.", "method": "Plane-wave PAW DFT. rev-vdW-DF2 made the structures and vibrations, from starts that learned potentials proposed, and r²SCAN+rVV10, optB88-vdW and RPBE are single points on those structures. optB88-vdW is close kin to rev-vdW-DF2, so their agreement shows little, and RPBE has no dispersion, so it binds large fragments too weakly. A star marks what is adsorbed. Each fragment is alone in its cell on a clean face, where a film that grows is crowded and rough. Energies are electronic, with no zero-point energy unless they say so. The slab is Co36Si72, with its lowest 54 atoms held, in a cell of 1.12 nm² by 27.5 Å, with a dipole correction. Its k-mesh is 2×2 shifted for structures and 3×3 shifted for energies, which are extrapolated from a Gaussian smearing of 0.2 eV. Each energy had a search for lower electronic states. rev-vdW-DF2's also tested for a magnet, and the other methods have spin only where it found one. Free molecules and solids were relaxed in rev-vdW-DF2 too, in cells and meshes of their own, and each method has one cutoff for them and the slab. Atoms count as bonded within 1.22 times the sum of their covalent radii plus 0.1 Å, and hollows of different stacking aren't told apart. Wavenumbers are with the slab held still, so by the reduced mass the stretch of a bond to one of its atoms is too low, by up to about half where that atom is much the lighter.", "search": "The learned potential PET-MAD relaxed 40 starts, which were made by docking it at random sites. It then tried 16 changes to the lowest. Another learned potential relaxed 96 more starts. DFT relaxed 3 of the proposed structures.", "known_errors": ["Against 9 binding energies of H, O and small molecules on Ru, Rh and Ir, derived from measurements, the mean absolute error was 0.33 eV (29% of the mean size) in rev-vdW-DF2, 0.49 (43%) in r²SCAN+rVV10, 0.33 (29%) in optB88-vdW and 0.29 (25%) in RPBE. In rev-vdW-DF2, all of them were too strong. RPBE's error is mostly that of NH₃ and two alkanes, which it binds too weakly or not at all. In rev-vdW-DF2, 7 differences between them of over 0.2 eV (0.61 on average) were 25% off, and 100% had the right sign. So rev-vdW-DF2 missed our pass mark (0.2 eV and 25%, with differences under 50% off and 85% right in sign). Trends between faces are barely tested. No measured case had a halogen, a precursor or a large ligand, or was on Mo or a compound.", "A random 75 early fragments were searched again, about three times as hard and from another seed. In rev-vdW-DF2 that found a state over 0.1 eV lower (3% of a mean formation energy) in 6 of them, by at most 0.8 eV. The larger ones among them had had about 50 to 65 starts on PET-MAD, where later ones have 112."], "adsorption_energy_eV": {"reaction": "HCN(g) → HCN*", "rev-vdW-DF2": -1.36, "r²SCAN+rVV10": -1.62, "optB88-vdW": -1.28, "RPBE": -0.7, "range": "0.92 eV, 74% of their mean size (0.34 eV without RPBE)", "signs": "agree"}, "formation_energy_eV": {"reaction": "CH4(g) + NH3(g) → HCN* + 3 H2(g)", "rev-vdW-DF2": 1.85, "r²SCAN+rVV10": 1.96, "optB88-vdW": 1.82, "RPBE": 2.5, "range": "0.68 eV, 33% of their mean size (0.14 eV without RPBE)", "signs": "agree"}, "desorption": {"about": "Whole, by detailed balance with an ideal gas, assuming that every collision sticks with no barrier, on 15 sites a nm². It may react sooner. The adsorbate's atoms vibrate harmonically on a rigid slab, with imaginary modes and those under 50 cm⁻¹ raised to that, which understates the entropy of what is loosely bound.", "°C": [200, 300, 400], "rev-vdW-DF2_zero_point_change_on_adsorbing_eV": 0.07, "free_energy_of_adsorption_at_10_Pa_eV": {"rev-vdW-DF2": [-0.09, 0.17, 0.43], "r²SCAN+rVV10": [-0.36, -0.1, 0.16], "optB88-vdW": [-0.01, 0.25, 0.51], "RPBE": [0.56, 0.82, 1.08]}, "log10_rate_constant_per_s": {"rev-vdW-DF2": [3.2, 5.6, 7.3], "r²SCAN+rVV10": [0.4, 3.3, 5.3], "optB88-vdW": [4.1, 6.3, 7.9], "RPBE": [10.2, 11.4, 12.2], "range": [9.8, 8.1, 6.9], "range_without_RPBE": [3.7, 3.0, 2.6]}}, "in_rev-vdW-DF2": {"bonded": "C to 1 Co and 1 Si; N to 1 Co and 1 Si", "bonds_to_the_slab_Å": {"C1–Si(s)": [1.95], "C1–Co(s)": [2.07], "N3–Si(s)": [1.74], "N3–Co(s)": [2.04]}, "own_bonds_Å": {"C1–H2": 1.1, "C1–N3": 1.31}, "bader_charge_e": -1.5, "bader_charges_e": {"C1": -0.07, "H2": 0.07, "N3": -1.5}, "work_function_eV": {"clean": 5.15, "with_it": 4.96}, "d_band_centre_of_the_bonded_atoms_when_clean_eV": -1.26, "largest_move_of_a_slab_atom_Å": 0.16, "wavenumbers_cm-1": "227 317 363 480 513 751 1162 1335 2918", "structure_Å": "C1 0.00 0.00 1.32; H2 -0.39 0.62 2.15; N3 1.30 -0.14 1.20; Co(s) 0.61 0.55 -0.58; Si(s) -1.33 -0.69 0.08; Si(s) 2.55 -0.71 0.12"}, "run_times": ["a search for a fragment's poses with the learned potential PET-MAD (111 atoms): 256 s on 16 vCPUs (AMD EPYC).", "relaxations with a learned potential, and not DFT (111 atoms): 8 s on one shared H100.", "rev-vdW-DF2 relaxation of a slab, 4 runs (108 to 111 atoms): 32 to 307 s each on 16 vCPUs (AMD EPYC).", "rev-vdW-DF2 single point on a slab, with a search for lower electronic states, 3 runs (108 to 111 atoms): 19 to 442 s each on 16 vCPUs (AMD EPYC).", "r²SCAN+rVV10 single point on a slab, with a search for lower electronic states, 2 runs (108 to 111 atoms): 115 to 233 s each on 16 vCPUs (AMD EPYC).", "optB88-vdW single point on a slab, with a search for lower electronic states, 2 runs (108 to 111 atoms): 45 to 83 s each on 16 vCPUs (AMD EPYC).", "RPBE single point on a slab, with a search for lower electronic states, 2 runs (108 to 111 atoms): 34 to 61 s each on 16 vCPUs (AMD EPYC).", "rev-vdW-DF2 force constants of an adsorbate by finite differences in the DFT code (111 atoms): 385 s on 16 vCPUs (AMD EPYC)."]}